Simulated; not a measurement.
{"formula": "AgPS3", "space_group": "C2/m", "property": "Seebeck coefficient against doping and temperature", "of": {"carriers": "holes"}, "method": {"name": "Boltzmann equation at a constant relaxation time, on r²SCAN's bands with spin–orbit coupling", "program": "The DFT code and BoltzTraP2 26.3.1", "known_error": "In our only tests with gaps over 1 eV in r²SCAN, on three oxides and TiCoSb, whose gaps reach 2.2 eV, it fell short of all 14 measured coefficients, typically by a third."}, "notes": ["BoltzTraP2 interpolated the bands from 326 k-points that symmetry leaves distinct, and misses further points near the edges by about 1 meV.", "Each mass is that of one parabolic band with as many holes and the same conductivity or Seebeck coefficient.", "The values without an axis are for grains of all orientations side by side. In so low a symmetry the axes are the conductivity's principal ones, which are found anew at each doping and temperature.", "While one sign of carrier conducts, the coefficient depends on how the relaxation time changes with energy, and not on its length. The second set of values has scattering in proportion to the density of states, which in doped crystals missed measurements by more, nearly always falling short, and sometimes had the wrong sign.", "Doping only moves the Fermi level in the static crystal's bands, which is crude at 10²¹ per cm³. Phonon drag and polarons are left out, and whether the crystal can be so doped or so heated isn't calculated.", "The remaining notes are on the crystal's structure and ground state.", "r²SCAN puts Cu's and Ag's filled d levels too high, so such a compound's gap is typically 0.6 to 1.1 eV too narrow, and can close."], "caution": "Some of these results are doubtful; see the notes after them.", "values": {"net_doping_per_cm3": [1e+18, 1e+19, 1e+20, 1e+21], "seebeck_coefficient_microvolt_per_K": {"300 K": [694, 496, 298, 110], "600 K": [758, 560, 362, 166], "900 K": [788, 592, 393, 195]}, "seebeck_coefficient_with_scattering_by_density_of_states_microvolt_per_K": {"300 K": [680, 481, 286, 105], "600 K": [747, 548, 350, 155], "900 K": [767, 577, 379, 180]}, "seebeck_coefficient_by_axis_microvolt_per_K": {"best conducting": {"300 K": [698, 500, 302, 114], "600 K": [761, 563, 365, 168], "900 K": [789, 592, 393, 193]}, "second": {"300 K": [680, 482, 283, 88], "600 K": [734, 536, 338, 181], "900 K": [799, 605, 407, 208]}, "third": {"300 K": [698, 500, 303, 121], "600 K": [772, 574, 376, 141], "900 K": [770, 577, 379, 185]}}, "conductivity_over_relaxation_time_1e18_per_ohm_m_s": {"300 K": [0.013, 0.13, 1.3, 12], "600 K": [0.012, 0.12, 1.2, 12], "900 K": [0.011, 0.11, 1.1, 11]}, "conductivity_over_relaxation_time_by_axis_1e18_per_ohm_m_s": {"best conducting": {"300 K": [0.024, 0.24, 2.4, 23], "600 K": [0.023, 0.23, 2.3, 22], "900 K": [0.021, 0.21, 2.1, 21]}, "second": {"300 K": [0.009, 0.09, 0.88, 7.3], "600 K": [0.007, 0.07, 0.69, 6.5], "900 K": [0.0064, 0.064, 0.63, 6.3]}, "third": {"300 K": [0.0065, 0.065, 0.65, 6.2], "600 K": [0.0064, 0.064, 0.64, 6.0], "900 K": [0.0059, 0.058, 0.58, 5.2]}}, "undoped_seebeck_coefficient_microvolt_per_K": {"900 K": -154}, "undoped_seebeck_coefficient_with_scattering_by_density_of_states_microvolt_per_K": {"900 K": -621}, "undoped_seebeck_coefficient_by_axis_microvolt_per_K": {"best conducting": {"900 K": -82}, "second": {"900 K": -391}, "third": {"900 K": -35}}, "undoped_conductivity_over_relaxation_time_1e18_per_ohm_m_s": {"900 K": 0.00079}, "undoped_conductivity_over_relaxation_time_by_axis_1e18_per_ohm_m_s": {"best conducting": {"900 K": 0.0011}, "second": {"900 K": 0.00064}, "third": {"900 K": 0.00061}}, "undoped_carriers_of_each_sign_per_cm3": {"900 K": 2.9e+16}, "fermi_level_below_the_valence_band_top_eV": {"300 K": [-0.15, -0.09, -0.03, 0.06], "600 K": [-0.35, -0.23, -0.11, 0.03], "900 K": [-0.56, -0.38, -0.2, 0.0]}, "conductivity_mass_in_electron_masses": {"300 K": [2.1, 2.1, 2.1, 2.3], "600 K": [2.3, 2.3, 2.3, 2.4], "900 K": [2.5, 2.5, 2.5, 2.6]}, "seebeck_mass_in_electron_masses": {"300 K": [4.7, 4.7, 4.7, 4.0], "600 K": [3.9, 3.9, 3.8, 3.5], "900 K": [3.3, 3.3, 3.3, 3.1]}, "highest_power_factor_over_relaxation_time_1e10_W_per_m_K2_s": {"300 K": 17, "600 K": 32, "900 K": 41}, "doping_at_that_power_factor_per_cm3": {"300 K": 5e+20, "600 K": 9e+20, "900 K": 1e+21}, "seebeck_coefficient_at_that_power_factor_microvolt_per_K": {"300 K": 169, "600 K": 172, "900 K": 195}, "gap_of_these_bands_eV": 1.56}, "structure": {"cell": {"a": 11.604, "b": 7.022, "c": 7.064, "beta": 129.31}, "sites": [["Ag", "4g", 0, 0.23, 0], ["P", "4i", 0.1523, 0, 0.5886], ["S", "4h", 0, 0.2215, 0.5], ["S", "4i", 0.2, 0, 0.3601], ["S", "4i", 0.3227, 0, 0.9469]], "relaxed_in": "r²SCAN", "starting_structure": "a measured one from the Crystallography Open Database"}, "ground_state": {"method": "r²SCAN", "program": "dft", "energy_above_hull_meV_per_atom": 6, "magnetic_order": "none"}, "notes_on_the_results": {"notes": ["The bands have a gap of 1.56 eV, against a gap of 1.56 eV without spin–orbit coupling.", "Within 0.3 eV of their top, the valence bands have maxima at a point near k = (0.43, 0.18, −0.24) (one valley) and at Γ (one valley, 0.15 eV lower). Here k is in the reciprocal axes of the conventional cell. Valleys with a barrier of under 15 meV between them count as one.", "The undoped values hang on the gap, and the coefficient above all on the assumption that electrons and holes have the same relaxation time. At 900 K they hold only for a perfect crystal, since a real one's defects can outnumber so few carriers. At 900 K the coefficient can be tens of μV/K off, since the sums count no state over 18 kT from the Fermi level. At 300 and 600 K the gap is too wide for the sums to give them.", "The highest power factor is sought among the dopings of 10¹⁷ to 10²¹ per cm³ that give the coefficient the carriers' own sign, and leave the Fermi level within 0.5 eV of the gap. At 900 K it is still rising at one of those limits.", "The remaining notes are on the crystal's structure and ground state.", "Its volume ends 5% larger than in the measured structure from which it began, which is beyond the usual error."]}, "run_times": {"this_property": ["r²SCAN+SOC single point with band energies, 3 runs (10 atoms, 48 k-points): from 8 s (bands at 8 k-points) to 49 s (bands at 301 k-points) on 16 vCPUs (AMD EPYC), summing to 72 s.", "BoltzTraP2, band interpolation and Boltzmann transport (10 atoms, 8 bands, 326 irreducible k-points): 6 s on 4 vCPUs (AMD EPYC).", "BoltzTraP2, band interpolation and search for valleys (10 atoms, 8 bands, 326 irreducible k-points): 3 s on 4 vCPUs (AMD EPYC).", "Together these used 20 vCPU-minutes."]}}